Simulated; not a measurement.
{"formula": "FeAsP", "space_group": "Pmn2_1", "property": "electronic permittivity and Born charges", "method": {"name": "HSE06 perturbation theory, with the ions held, on the structure from r²SCAN", "program": "dft", "known_error": "In our tests of HSE06 on 19 crystals without moments, the electronic permittivity was typically 2% from the measured one, and at worst 35% too low."}, "notes": ["The indices and the reflectance, at normal incidence, hold well below the gap and above the vibrations, and the polarisability is by Clausius and Mossotti's relation. A single permittivity is a mean over directions, and the single index and the reflectance follow from the mean electronic permittivity. The principal indices are listed lowest first, and the birefringence is their spread.", "Tensors have x along a and y in the plane of a and b, and a Born tensor is that of the atom at its site's listed position, with a row for each direction of the field.", "The structure's stability wasn't tested in HSE06.", "The remaining notes are on the crystal's structure and ground state.", "r²SCAN puts the magnetic metals Cr, Fe and Co too low in energy beside many of their compounds, so one that has been made can seem unstable, most of all where that element is among its competing phases."], "caution": "Some of these results are doubtful; see the notes after them.", "structure": {"cell": {"a": 2.797, "b": 5.095, "c": 5.797}, "sites": [["Fe", "2a", 0, 0.2327, 0], ["As", "2a", 0, 0.4207, 0.3725], ["P", "2a", 0, 0.0697, 0.6404]], "relaxed_in": "r²SCAN", "starting_structure": "a calculated one from the Alexandria database"}, "values": {"electronic_permittivity": 15.9, "refractive_index": 3.99, "principal_refractive_indices": [3.948, 3.986, 4.04], "birefringence": 0.092, "reflectance_below_the_gap": 0.359, "electronic_polarisability_Å3_per_formula_unit": 8.21, "electronic_permittivity_tensor": [[15.9, 0, 0], [0, 16.3, 0], [0, 0, 15.6]], "born_charges_e": [{"site": "Fe", "mean": -5.17, "tensor": [[-6.65, 0, 0], [0, -4.97, 0.45], [0, 0.59, -3.9]]}, {"site": "As", "mean": 2.46, "tensor": [[3.38, 0, 0], [0, 2.17, -0.01], [0, -0.11, 1.84]]}, {"site": "P", "mean": 2.71, "tensor": [[3.27, 0, 0], [0, 2.8, 0.03], [0, -0.23, 2.06]]}]}, "ground_state": {"method": "r²SCAN", "program": "dft", "energy_above_hull_meV_per_atom": 31, "magnetic_order": "none"}, "notes_on_the_results": {"notes": ["Where the gap without exact exchange is narrow or closed, as it is here, HSE06's electronic permittivity can be far off.", "The remaining notes are on the crystal's structure and ground state.", "At its size, the gap in r²SCAN is typically 20 to 40% too narrow, by our tests, and can be under half the real one."]}, "run_times": {"this_property": ["HSE06 single point (6 atoms, 108 k-points): 21 s on 16 vCPUs (Intel Xeon).", "HSE06 DFPT permittivity and Born charges with their ground state (6 atoms, 108 k-points, further k-points of its own for the field's response): 92 s on 16 vCPUs (Intel Xeon).", "Together these used 30 vCPU-minutes."]}}